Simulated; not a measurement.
{"formula": "Hf3Zr", "space_group": "Imm2", "property": "orbital make-up of the electronic states", "method": {"name": "r²SCAN, with Löwdin's projections of the states", "program": "our DFT code", "known_error": "In our tests on 61 crystals, our DFT code and VASP agreed within 0.05 eV on a centre and 1 point on a share nine times in ten, but another choice of orbitals often changes a share by 10 to 60% of itself, and typically moves a centre by 0.1 eV, or by 0.3 for an early metal's d and 0.7 for a metal's p."}, "notes": ["Our DFT code projects the states on free atoms' orbitals, made orthogonal by Löwdin's method, and our own script averages over energy, so counts and shares are approximate.", "A shell's centre is the mean energy of the middle 80% of its filled states, over all its element's atoms, and its marks are the means around their 10% and 90% points. Its count includes its share of the bonds, so a formally empty shell has one too.", "Energies are from the Fermi level, and states are counted down to −17 eV. A shell may have gaps between its marks, so its centre is a mean and needn't be a level. Weight in a distant band can pull a mark far out, and the centre too.", "Densities of states are of both spins, and are converged to about 5%, except beside narrow peaks and in dips. Those at the Fermi level are averaged over about 0.1 eV, so beside a steep edge they take in its tail.", "The rest of the states lies in shells that aren't named, such as most elements' outer s, or in no orbital, as between the atoms. Most metals' empty p shells aren't projected on, so their neighbours' counts and shares take in part of that weight.", "These states are calculated without spin–orbit coupling, which would split Hf 5d."], "values": {"filled_shells": {"Hf 5d": {"electrons_per_atom": 3.0, "centre_eV": -1.73, "lower_mark_eV": -3.4, "upper_mark_eV": -0.5}, "Zr 4d": {"electrons_per_atom": 3.1, "centre_eV": -1.71, "lower_mark_eV": -3.4, "upper_mark_eV": -0.5}}, "states_at_the_fermi_level_per_eV_per_atom": 0.65, "mean_states_per_eV_per_atom_in_ranges_from_the_fermi_level": {"−1.5 to 0 eV": 1.06, "−0.3 to 0 eV": 0.61, "0 to 0.3 eV": 0.95, "0 to 1.5 eV": 1.43}, "shares_at_the_fermi_level_percent": {"Hf 5d": 64, "Zr 4d": 24, "the rest": 12}, "states_at_the_fermi_level_per_eV_per_atom_of_its_element": {"Hf 5d": 0.55, "Zr 4d": 0.63}}, "structure": {"cell": {"a": 3.209, "b": 10.147, "c": 5.563}, "sites": [["Hf", "2a", 0, 0, 0], ["Hf", "4d", 0, 0.2512, 0.3319], ["Zr", "2b", 0, 0.5, 0.9979]], "relaxed_in": "r²SCAN", "starting_structure": "a calculated one from the Alexandria database"}, "ground_state": {"method": "r²SCAN", "program": "our DFT code", "energy_above_hull_meV_per_atom": 18, "magnetic_order": "none"}, "notes_on_the_results": {"notes": ["Within 1.5 eV of the Fermi level the density of states, per eV and atom and averaged over about 0.1 eV, is highest (1.64) at +0.40 eV. Within 1.5 eV of the Fermi level it is lowest (0.56) at −0.45 eV."]}, "run_times": {"this_property": ["Our DFT code, r²SCAN single point with density of states (4 atoms, 12×12×12 k-mesh, 21×21×21 k-mesh for the density of states): 56 s on 16 vCPUs (AMD EPYC)."]}}